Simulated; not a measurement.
{"material": "amorphous Si₃₈Se₆₂", "family": "infrared chalcogenide glasses", "design": {"base": "Se", "second": "Si", "second_percent": 38, "third": null, "third_percent": 0, "fourth": null, "fourth_percent": 0}, "nominal_atomic_percent": {"Se": 62.0, "Si": 38.0}, "method": "One cell of this glass, which learned potentials quenched from the melt and DFT then relaxed. One cell's values scatter about the glass's. The melts were cooled under a load, which was chosen to bring six trial glasses near their measured densities. So fast a quench leaves more disorder than a real glass has, and the composition may really crystallise or unmix. VASP then calculated the cells in r²SCAN+rVV10 at one k-point, without spin. A cell counts as relaxed if no force is over 0.15 eV/Å. A learned potential proposes how the ions follow a strain or a field, and directions in which it slides are pinned. That can leave one cell's modulus a fifth too high. The moduli are Voigt's averages, an upper bound. Neighbours are counted within 0.4 Å of the sum of their covalent radii but not across four-membered rings, and their means are over the atoms. The mean bond length averages each kind of bond's median. The formation energy is from the elements' crystals and molecules, whose runs had their own cutoff and k-meshes, with no correction. The electrons' responses are plain r²SCAN's. The spectrum is of independent electrons on a finer mesh, with the empty bands raised by HSE06's shift. Tauc's line is fitted where α is 100,000 to 400,000 per cm. The index is at 1550 nm, from that spectrum alone. The index leaves out the defects' absorption, below the Tauc gap or under 0.25 eV in r²SCAN. A nearly gapless cell's index can be a fifth from the others'.", "check_against_measurements": {"summary": "Against measurements on chalcogenide films and glasses, this method's mean error, and its root-mean-square error in a change, were: density 3% low and 4% (32 cases, and 1 with no value); Young's modulus 14% low and 20% (32 cases); index 7% high and 11% (18 cases); dielectric constant κ 4% high and 24% (8 cases, and 2 with no value); Tauc gap 22% low and 29% (27 cases). Over amorphous materials of all sorts, they were 1% high and 2% for 50 bond lengths, and 1% high and 13% for 53 coordination numbers. Between like materials the Tauc gap did no better than predicting no change. There were too few cases to judge dielectric constant κ. No formation energy or thermal conductivity was compared.", "properties": {"density": {"bar": "met", "least_change_taken_as_resolved": "10%"}, "Young's modulus": {"bar": "missed, with an error in a change of 20%, against a bar of 13% and 44% for predicting no change", "least_change_taken_as_resolved": "22%"}, "refractive index": {"bar": "missed, with an error in a change of 11%, against a bar of 3.5% and 22% for predicting no change", "least_change_taken_as_resolved": "13%"}, "mean bond length": {"bar": "missed, with an error in a change of 2.7% among films, against a bar of 2% and 22% for predicting no change", "least_change_taken_as_resolved": "4%"}, "mean coordination number": {"bar": "missed, with an error in a change of 13% (15% among films), against a bar of 10% and 69% for predicting no change", "least_change_taken_as_resolved": "17%"}}, "failed": {"Tauc gap, between like materials": "an error in a change of 29%, against a bar of 9% and 24% for predicting no change"}}, "atoms_in_the_cell": {"Se": 62, "Si": 38}, "density_g_per_cm3": 3.138, "youngs_modulus_gpa": 16.248, "mean_coordination": 2.76, "mean_bond_length_angstrom": 2.298, "formation_energy_ev_per_atom": -0.366, "static_dielectric_constant": 5.705, "refractive_index": 2.149, "tauc_gap_ev": 2.517, "bulk_modulus_gpa": 10.055, "shear_modulus_gpa": 6.601, "electronic_dielectric_constant": 4.65, "hse06_gap_between_levels_at_gamma_ev": 1.532, "failures": [], "structure_from_the_learned_potential": {"cubic_cell_side_angstrom": 14.566, "positions_angstrom": {"Se": [[6.262, 13.07, 3.989], [8.475, 6.579, 3.625], [0.308, 6.054, 7.499], [0.88, 10.212, 6.506], [4.891, 11.418, 1.363], [7.156, 1.995, 3.215], [5.087, 5.235, 8.576], [0.415, 7.542, 0.357], [13.405, 8.987, 9.264], [7.273, 0.893, 11.726], [3.352, 1.725, 11.509], [8.025, 9.515, 0.976], [14.065, 3.598, 2.645], [1.56, 11.007, 0.242], [5.968, 4.256, 11.996], [4.616, 7.522, 11.705], [3.091, 10.662, 10.569], [9.794, 3.769, 12.137], [14.162, 13.778, 1.494], [12.358, 12.078, 7.345], [5.064, 13.831, 9.411], [9.707, 11.934, 4.832], [4.266, 8.868, 7.983], [0.861, 0.141, 8.432], [12.126, 8.36, 6.071], [12.517, 9.93, 14.277], [12.301, 11.709, 11.057], [2.19, 12.283, 3.751], [10.827, 14.264, 12.984], [3.11, 3.419, 3.634], [7.52, 3.733, 6.258], [2.239, 3.321, 7.393], [13.579, 10.175, 3.081], [11.622, 5.551, 8.691], [9.78, 9.747, 8.921], [2.426, 8.871, 3.28], [13.122, 2.76, 6.791], [14.517, 3.46, 10.228], [8.444, 0.373, 6.468], [8.453, 7.259, 11.835], [6.673, 10.569, 10.682], [7.718, 7.563, 6.991], [0.843, 0.62, 4.983], [4.821, 0.952, 6.139], [14.512, 0.041, 11.879], [11.901, 6.626, 1.561], [5.556, 4.472, 1.288], [1.92, 4.013, 14.143], [6.125, 9.615, 4.199], [10.863, 12.76, 1.515], [12.946, 3.058, 13.635], [11.914, 0.745, 9.576], [3.139, 0.44, 0.537], [12.13, 6.788, 12.268], [9.265, 13.159, 9.379], [7.282, 14.084, 0.511], [4.696, 13.012, 12.855], [4.877, 6.438, 5.238], [4.575, 7.855, 1.072], [6.705, 11.489, 7.086], [9.378, 4.003, 1.472], [11.304, 0.858, 3.76]], "Si": [[14.12, 1.206, 9.951], [8.122, 11.29, 8.845], [6.481, 6.37, 12.621], [6.887, 1.673, 5.447], [5.532, 7.099, 7.417], [4.765, 9.166, 10.186], [11.035, 11.674, 9.18], [2.818, 10.824, 2.131], [4.818, 12.104, 10.829], [12.954, 7.216, 7.877], [13.569, 4.372, 8.337], [3.41, 2.289, 13.76], [0.971, 10.392, 4.229], [9.88, 13.675, 3.331], [1.179, 2.176, 3.357], [5.604, 3.15, 14.011], [12.373, 13.992, 11.383], [1.075, 0.958, 1.374], [0.135, 2.877, 0.517], [7.673, 14.401, 2.751], [5.096, 0.257, 11.493], [8.171, 7.26, 1.41], [5.938, 9.484, 1.873], [7.388, 1.554, 13.951], [5.396, 4.42, 6.433], [10.078, 5.913, 12.85], [9.485, 2.687, 14.174], [13.264, 9.991, 7.209], [3.742, 2.913, 5.757], [12.786, 7.654, 14.304], [9.949, 6.029, 0.604], [14.405, 9.689, 0.967], [6.239, 6.446, 0.409], [12.062, 0.143, 1.708], [6.942, 7.631, 4.833], [11.46, 1.439, 14.372], [7.828, 12.888, 5.626], [0.622, 1.784, 6.888]]}}, "structure_relaxed_by_dft": {"cubic_cell_side_angstrom": 14.667, "positions_angstrom": {"Se": [[6.361, 13.049, 3.909], [8.327, 6.622, 3.732], [0.593, 6.188, 7.735], [1.053, 10.311, 6.46], [4.871, 11.351, 1.235], [7.019, 1.877, 2.964], [5.229, 5.099, 8.576], [0.223, 7.681, 0.403], [13.806, 9.211, 9.354], [7.314, 0.789, 11.783], [3.443, 1.563, 11.643], [7.948, 9.46, 1.069], [14.165, 3.582, 2.555], [1.461, 11.118, 0.167], [6.219, 4.107, 12.221], [4.395, 6.999, 11.697], [2.916, 10.553, 10.943], [9.942, 3.833, 12.262], [14.23, 13.901, 1.557], [12.671, 12.169, 7.186], [4.97, 13.677, 9.551], [9.844, 12.123, 4.852], [3.849, 8.607, 8.301], [0.957, 0.203, 8.525], [12.425, 8.389, 6.253], [12.473, 10.105, 14.45], [12.58, 12.017, 10.895], [2.238, 12.419, 3.667], [11.063, 14.354, 13.033], [3.022, 3.488, 3.666], [7.502, 3.788, 5.935], [2.382, 3.312, 7.452], [13.655, 10.356, 3.132], [12.023, 5.704, 8.959], [9.869, 10.231, 9.058], [2.356, 8.995, 3.193], [13.37, 2.954, 6.967], [0.36, 3.585, 10.343], [8.511, 0.48, 6.211], [8.296, 7.277, 11.99], [6.443, 10.245, 10.605], [7.484, 7.814, 7.102], [0.75, 0.677, 5.035], [4.852, 0.928, 5.993], [0.126, 0.099, 12.001], [11.829, 6.696, 1.594], [5.438, 4.405, 1.291], [2.016, 3.9, 14.214], [6.059, 9.739, 4.296], [10.957, 12.93, 1.501], [13.091, 3.051, 13.664], [12.236, 1.097, 9.769], [3.12, 0.302, 0.569], [11.953, 7.046, 12.432], [9.833, 13.752, 8.893], [7.457, 14.046, 0.417], [4.835, 12.895, 12.958], [4.736, 6.508, 5.325], [4.541, 7.727, 1.329], [6.905, 11.759, 7.222], [9.303, 3.977, 1.433], [11.31, 0.983, 3.674]], "Si": [[14.463, 1.353, 10.122], [8.237, 11.999, 9.287], [6.336, 6.312, 12.778], [6.879, 1.682, 5.227], [5.336, 7.118, 7.553], [4.515, 8.971, 10.509], [11.237, 12.008, 9.014], [2.774, 10.928, 2.028], [4.807, 11.853, 10.942], [13.333, 7.367, 8.083], [13.942, 4.513, 8.537], [3.49, 2.138, 13.875], [0.997, 10.55, 4.208], [9.947, 13.822, 3.335], [1.154, 2.176, 3.363], [5.688, 3.001, 14.175], [12.632, 14.232, 11.412], [1.087, 0.925, 1.385], [0.175, 2.822, 0.452], [7.727, 14.407, 2.674], [5.148, 0.018, 11.592], [8.086, 7.225, 1.501], [5.86, 9.469, 2.004], [7.484, 1.43, 14.011], [5.414, 4.443, 6.382], [9.973, 6.004, 12.998], [9.562, 2.661, 14.225], [13.558, 10.114, 7.258], [3.775, 2.907, 5.731], [12.686, 7.824, 14.475], [9.886, 6.032, 0.662], [14.399, 9.858, 0.991], [6.172, 6.387, 0.474], [12.145, 0.211, 1.677], [6.787, 7.722, 4.938], [11.589, 1.463, 14.419], [7.88, 12.969, 5.646], [0.696, 1.838, 6.975]]}}, "run_times": ["melt and quench on a learned NEP in LAMMPS, and an anneal on PET-MAD-S 1.6, 6 runs (100 atoms): 1,225 to 1,322 s each on 4 vCPUs (AMD EPYC).", "r²SCAN+rVV10 relaxation in VASP, 6 runs (100 atoms): 233 to 1,842 s each on 16 vCPUs (AMD EPYC, Intel Xeon).", "r²SCAN response to a field in VASP, 4 runs (100 atoms): 773 to 1,692 s each on 16 vCPUs (AMD EPYC, Intel Xeon).", "r²SCAN+rVV10 force constants in VASP, 4 runs (100 atoms): 487 to 758 s each on 16 vCPUs (AMD EPYC).", "r²SCAN+rVV10 elastic constants in VASP, 6 runs (100 atoms): 704 to 1,071 s each on 16 vCPUs (AMD EPYC, Intel Xeon).", "HSE06 levels in VASP, 4 runs (100 atoms): 119 to 158 s each on 16 vCPUs (AMD EPYC, Intel Xeon).", "r²SCAN optical spectrum in VASP, 4 runs (100 atoms): 361 to 708 s each on 16 vCPUs (AMD EPYC)."]}